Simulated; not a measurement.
{"formula": "AgSO4·H2O", "space_group": "P-1", "property": "band gap and magnetic moments under pressure", "method": {"name": "r²SCAN, from cells of slightly less and more volume with the shape and atoms relaxed, at 0 K", "program": "dft", "known_error": "In our tests of r²SCAN on nine mostly stiff crystals without moments, the gap's dE/d ln V was on average 1.0 eV from the measured one and its dE/dP 7 meV per GPa, though a soft crystal's error per GPa can be many times that, and those tests say nothing of a magnet's slopes."}, "notes": ["The remaining notes are on the crystal's structure and ground state.", "r²SCAN can choose the wrong magnetic order, or give one to a crystal that really has none."], "caution": "Some of these results are doubtful; see the notes after them.", "structure": {"cell": {"a": 5.141, "b": 5.402, "c": 7.912, "alpha": 106.43, "beta": 105.08, "gamma": 92.77}, "sites": [["Ag", "1a", 0, 0, 0], ["Ag", "1f", 0.5, 0, 0.5], ["H", "2i", 0.0048, 0.2592, 0.6795], ["H", "2i", 0.2035, 0.6201, 0.2207], ["S", "2i", 0.3826, 0.6801, 0.7664], ["O", "2i", 0.1455, 0.7886, 0.275], ["O", "2i", 0.2695, 0.4261, 0.631], ["O", "2i", 0.2762, 0.7226, 0.9282], ["O", "2i", 0.3149, 0.3171, 0.1724], ["O", "2i", 0.3177, 0.8994, 0.6904]], "relaxed_in": "r²SCAN", "starting_structure": "a calculated one from the Open Quantum Materials Database"}, "values": {"gap_slope_with_pressure_meV_per_GPa": null, "gap_slope_with_log_volume_eV": 0.39, "least_direct_gap_slope_with_log_volume_eV": 0.84, "log_moment_slope_with_log_volume": -0.03, "hydrostatic_bulk_modulus_GPa": null}, "ground_state": {"method": "r²SCAN", "program": "dft", "energy_above_hull_meV_per_atom": 0, "band_gap_eV": 0.82, "magnetic_order": "antiferromagnetic"}, "notes_on_the_results": {"notes": ["With 2% less and more volume (steps of 0.02 in ln V), and the shape and atoms relaxed, in the same magnetic order, the pressure changes by +0.69 and −0.60 GPa, which is a bulk modulus of 32.2 GPa. Each 1% of volume changes a by 0.17%, b by 0.30% and c by 0.47%, and the angles too. Since layers, chains and molecules are too easily squeezed without dispersion forces, that modulus can't be trusted, and nor can a slope per GPa, so neither counts as a result.", "The r²SCAN gap changes by −10 meV when squeezed and by +5 meV when stretched, so dE/d ln V is 0.39 eV and dE/dP is −12.1 meV per GPa. The two sides differ, so that slope is rough.", "The least direct gap changes by −19 meV when squeezed and by +15 meV when stretched, so its dE/d ln V is 0.84 eV and its dE/dP is −26.1 meV per GPa.", "The integral of the spin density's size, which is 0.11 μB per atom, changes by +0.06% when squeezed and by −0.06% when stretched, so d ln m/d ln V is −0.03.", "A slope of under 1 eV in the volume is within the method's error, so even its sign is unsure.", "The remaining notes are on the crystal's structure and ground state.", "Without a U, the gap in r²SCAN of a compound with moments on an open d shell can be several times too narrow."]}, "run_times": {"this_property": ["r²SCAN relaxation in a fixed cell, 11 runs (36 atoms, 120 k-points, spin-polarised): from 65 s (4 steps) to 3.0 min (7 steps) on 16 vCPUs (AMD EPYC), summing to 19 min.", "r²SCAN single point with band energies, 3 runs (36 atoms, 120 k-points, spin-polarised): from 42 s (bands at 69 k-points) to 50 s (bands at 68 k-points) on 16 vCPUs (AMD EPYC), summing to 2.3 min.", "Together these used 5.6 vCPU-hours."]}}